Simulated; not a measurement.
{"formula": "KLi4NbO5", "space_group": "P-1", "property": "point defect", "of": {"defect": "W on Nb's site"}, "method": {"name": "HSE06 supercell at one k-point, with the atoms held where r²SCAN left them after a search in PBEsol, and corrected for its size", "program": "VASP 6.6.1, with our DFT code for the band gap and the permittivities, and pydefect 0.10.1 for the correction"}, "notes": ["Charges from +1 to −1 were calculated, in a supercell of 88 atoms whose images lie 10.3 Å apart. There, at one mean-value k-point, away from Γ, VASP relaxed twelve defect structures with PBEsol, and then, with r²SCAN, the best at each charge that the defect held. A relaxation stops, often at its first step in the second functional, once it is predicted to gain under 4 meV more in the first or 8 meV in the second, and that gain is counted. One that runs out of steps may have up to 50 meV left. The size correction (after Kumagai and Oba) uses a static permittivity of 9.7 to 13.5 by axis.", "Where W has a partly filled d or f shell, its levels are less sure, since its structures and spins come from semilocal functionals, and a hybrid too can misplace such a shell.", "Each charge's spin was chosen at a k-point that splits degenerate levels, and in PBEsol unless another came close there, so a higher one may be the true one. Only the nearest neighbours are listed, so longer bonds may be left out.", "Spin–orbit coupling is left out, though it is strong in the 5d shell of W, so any level or spin that involves that shell is less sure.", "The remaining notes are on the crystal's structure and ground state.", "In a wide-gap oxide of Ti, V, Nb, Ta, Mo or W, the gap in r²SCAN is typically 0 to 15% below the measured edge of absorption, by our tests."], "caution": "Some of these results are doubtful; see the notes after them.", "structure": {"cell": {"a": 5.774, "b": 5.886, "c": 8.212, "alpha": 88.22, "beta": 79.08, "gamma": 60.74}, "sites": [["K", "2i", 0.1139, 0.237, 0.0829], ["Li", "2i", 0.0952, 0.6107, 0.4159], ["Li", "2i", 0.1603, -0.0018, 0.3788], ["Li", "2i", 0.3859, 0.6637, 0.1142], ["Li", "2i", 0.4079, 0.3956, 0.602], ["Nb", "2i", 0.3558, 0.9396, 0.6988], ["O", "2i", 0.0221, 0.8158, 0.2257], ["O", "2i", 0.2408, 0.7562, 0.553], ["O", "2i", 0.2799, 0.2351, 0.4659], ["O", "2i", 0.424, 0.7125, 0.869], ["O", "2i", 0.474, 0.1649, 0.7785]], "relaxed_in": "r²SCAN", "starting_structure": "a calculated one from the Materials Project"}, "values": {"host_band_gap_eV": 5.59, "stable_charges": [1, 0, -1], "transition_levels": [{"charges": "+1/0", "above_valence_band_eV": 3.91, "below_conduction_band_eV": 1.68}, {"charges": "0/-1", "above_valence_band_eV": 4.96, "below_conduction_band_eV": 0.63}]}, "ground_state": {"method": "r²SCAN", "program": "our DFT code", "energy_above_hull_meV_per_atom": 0, "magnetic_order": "none"}, "notes_on_the_results": {"notes": ["VASP then ran HSE06 on three of the defect's structures and on the perfect cell, with the atoms held. Those are the states that were stable in r²SCAN or might become so, with any other spin that lay lowest in PBEsol but that neither of the two could hold, and the hybrid hasn't tested any other charge. The valence-band top is the perfect cell's highest level, moved by r²SCAN's step from its k-point to the true top, and the gap of 5.6 eV is HSE06's by our DFT code.", "As the Fermi level rises through the gap, the defect's charge goes from +1 to 0, then −1. (+1/0) lies 3.91 eV above the valence-band top and 1.68 eV below the conduction-band bottom. (0/−1) lies 4.96 eV above the valence-band top and 0.63 eV below the conduction-band bottom.", "Counting from the valence-band top, the study from r²SCAN's energies, in the same gap, has (+1/0) at 4.06 eV; (0/−1) at 4.99 eV.", "At a charge of +1, it has 5 O at 1.82 to 1.97 Å, where Nb had 5 O at 1.86 to 2.05 Å. At a charge of 0, with one unpaired electron and 81% of the atoms' spin on one W, it has 5 O at 1.86 to 2.06 Å, where Nb had 5 O at 1.86 to 2.05 Å. At a charge of −1, with two unpaired electrons and 87% of the atoms' spin on one W, it has 6 O at 1.92 to 2.34 Å, where Nb had 6 O at 1.86 to 2.50 Å.", "In the study in r²SCAN, the last electron at a charge of −1 is bound hardly more deeply, if at all, than one that traps itself in the perfect crystal, which gains 0.87 eV with its self-interaction avoided. So it may belong or pass to the host, and that charge may not be stable. In such a compound of Nb, HSE06's gap may be too wide as well as too narrow, and the levels' depths err with it."], "on_the_method": {"known_error": "Twenty donors' levels were 0.13 eV from measured ones on average, but the eight deeper than 0.1 eV were 0.3 off and the worst 1.2."}}, "run_times": {"this_property": ["Our DFT code, r²SCAN single point (22 atoms, 48 k-points): 10 s on 4 vCPUs (AMD EPYC).", "Our DFT code, HSE06 single point with band energies (22 atoms, 24 k-points, bands at 5 k-points): 2.1 min on 16 vCPUs (AMD EPYC).", "Our DFT code, r²SCAN single point with band energies (22 atoms, 75 k-points, bands at 4 k-points): 7 s on 16 vCPUs (AMD EPYC).", "Our DFT code, r²SCAN DFPT Γ-point phonons, permittivity and Born charges with their ground state (22 atoms, 48 k-points, further k-points of its own for the field's response): 42 s on 16 vCPUs (AMD EPYC).", "pydefect, finite-size charge corrections, 14 runs: 2 to 3 s each on 4 vCPUs, summing to 32 s.", "Its runs, timed or not, include those on the perfect crystal, and the semilocal search for the defect's structures."]}}